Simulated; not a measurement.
{"formula": "Ag3MnO4", "space_group": "C2/m", "property": "magnetic ground state among collinear orders", "method": {"name": "r²SCAN+U (U = 1.7 eV on Mn)", "program": "dft", "known_error": "On oxides and halides with a U in our tests, it told rightly whether a magnet has a net moment or is an antiferromagnet in 158 of 184, missed measured ordered moments by 0.3 μB on average, and gave an order to 10 of 11 that really have none. Its competing phases and elements may have used any of our builds. Put on one zero, their energies agreed within 0.13 meV per atom in nine of ten, but about one magnetic run in fifty ended in another state."}, "notes": ["The moments are spins alone, and a site's is that within a sphere whose radius is about 0.4 of its atom's shortest bond.", "A label such as Ag2 counts that element's sites, in the structure's order.", "The polarisation is averaged over about 0.1 eV.", "Moments that are too large can reverse the polarisation's sign, as they do in iron."], "caution": "Some of these results are doubtful; see the notes after them.", "structure": {"cell": {"a": 6.577, "b": 10.604, "c": 2.938, "beta": 101.07}, "sites": [["Ag", "2a", 0, 0, 0], ["Ag", "4f", 0.25, 0.25, 0.5], ["Mn", "2b", 0, 0.5, 0], ["O", "4g", 0, 0.321, 0], ["O", "4i", 0.3057, 0, 0.4096]], "relaxed_in": "r²SCAN+U (U = 1.7 eV on Mn)", "starting_structure": "a calculated one from the Open Quantum Materials Database"}, "values": {"magnetic_order": "ferromagnetic", "kind_of_order_is_decided_in_this_method": true, "net_moment_μB_per_formula_unit": 2.21, "magnetisation_T": 0.26, "site_moments_μB": {"Ag2": -0.15, "Mn": 2.71, "O2": -0.08, "O1": -0.21}, "spin_polarisation_at_fermi_level_percent": 24, "list_of_orders_from_another_structure_or_filling": [{"order": "parallel spins", "energy_meV_per_magnetic_atom": 0}, {"order": "spins opposed in half of the Mn–Mn pairs at 2.93 Å and half at 6.23 Å", "energy_meV_per_magnetic_atom": 43}, {"order": "spins opposed in none of the Mn–Mn pairs at 2.93 Å and all at 6.23 Å", "energy_meV_per_magnetic_atom": 44}, {"order": "spins opposed in all of the Mn–Mn pairs at 2.93 Å and all at 6.23 Å", "energy_meV_per_magnetic_atom": 55}]}, "ground_state": {"method": "r²SCAN+U", "program": "dft", "energy_above_hull_meV_per_atom": 65}, "notes_on_the_results": {"notes": ["By their coarse meshes of k-points, the list's energies can be several meV off.", "The runs in the list of orders had another structure, spin state or filling of the orbitals than the ground state, so their energies don't measure the coupling of its spins.", "The crystal's relaxation began in space group Cmmm with 8 atoms in the primitive cell, and didn't keep that symmetry.", "The pairs that O bridges at over 140° are Ag–O–Ag at 4.81 Å (145°) and 5.30 Å (159°), all parallel.", "This is the lowest state found from 28 collinear starts. The list's distances and energies, per Mn, are from rougher runs with fewer k-points, on one structure from earlier in the search, far from the final one. With the two compared states relaxed and with the full k-points, the best other state lies 10.9 meV per Mn higher. The best other state turns over less often than the simplest orders do, as with two layers up and two down, or unevenly, as with one spin in four. Against parallel spins, the lowest of the simplest lies at +44 meV per Mn in the rougher runs. The list leaves out further states, from +56 up.", "Parallel spins gain 84 meV per Mn by a distortion that changes the crystal's symmetry, to which an opposed order led, and the comparison allows for that.", "The electrons with a U may settle in several states, and this is the lowest that a search found in this cell.", "The crystal comes out as a metal with its U, which suits insulators: a U favours moments, and an order of charges or orbitals that would open a gap can be missed."]}}